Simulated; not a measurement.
{"formula": "KNpI6", "space_group": "C2/m", "property": "magnetic ground state among collinear orders", "method": {"name": "r²SCAN+rVV10", "program": "dft", "known_error": "On compounds of Ce, Yb and the actinides in our tests, it told rightly whether a magnet has a net moment or is an antiferromagnet in 29 of 41, and gave moments to 30 of 43 that have no magnetic order."}, "notes": ["The moments are spins alone, and a site's is that within a sphere whose radius is about 0.4 of its atom's shortest bond.", "A label such as I1 counts that element's sites, in the structure's order.", "The values with spin–orbit coupling rest on a further run, with no atom moved and the spins started along c. All the others leave it out. A small change in an actinide's spin doesn't show that the coupling matters little.", "A partly filled 5f shell has several states in r²SCAN, and a calculation can end in one that is up to 0.1 eV per atom above the lowest, with another gap and another ranking of the magnetic orders.", "The moments on neptunium are the spins alone, without the orbital moment, which opposes the spin and is usually as large or larger. The real moments on neptunium, and their order, may be quite different, or they may vanish.", "r²SCAN puts the filled 5f levels of neptunium too high and the empty ones too low, so the real gap may be much wider than r²SCAN's, as it was by 1.5 to 2 eV in our tests of three dioxides."], "caution": "Some of these results are doubtful; see the notes after them.", "values": {"magnetic_order": "antiferromagnetic", "kind_of_order_is_decided_in_this_method": true, "net_moment_μB_per_formula_unit": 0.0, "site_moments_μB": {"Np": [2.84, -2.84], "I1": [0.09, -0.09], "I2": [0.1, -0.1]}, "with_spin_orbit": {"sizes_of_spin_moments_μB": {"Np": 2.6}}, "without_it_on_the_same_k_points": {"sizes_of_spin_moments_μB": {"Np": 2.84}}, "list_of_orders": [{"order": "the ground state's order (spins opposed in all of the Np–Np pairs at 7.40 Å and none at 7.43 Å)", "energy_meV_per_magnetic_atom": -15.0}, {"order": "spins opposed in all of the Np–Np pairs at 7.40 Å and half at 7.43 Å", "energy_meV_per_magnetic_atom": -12.8}, {"order": "spins opposed in all of the Np–Np pairs at 7.40 Å and all at 7.43 Å", "energy_meV_per_magnetic_atom": -11.0}, {"order": "parallel spins", "energy_meV_per_magnetic_atom": 0}]}, "structure": {"cell": {"a": 8.399, "b": 12.164, "c": 7.423, "beta": 106.23}, "sites": [["K", "2a", 0, 0, 0], ["Np", "2d", 0, 0.5, 0.5], ["I", "4i", 0.2425, 0, 0.6947], ["I", "8j", 0.1827, 0.3269, 0.7499]], "relaxed_in": "r²SCAN+rVV10", "starting_structure": "a calculated one from the Alexandria database"}, "ground_state": {"method": "r²SCAN+rVV10", "program": "dft", "energy_above_hull_meV_per_atom": 119}, "notes_on_the_results": {"notes": ["By their coarse meshes of k-points, the list's energies can be several meV off.", "Spins are opposed in all of the Np–Np pairs at 7.39 Å and in none at 7.42 Å. The spins form alternating (010) layers, 6.1 Å apart. With its spins parallel, the net moment is 2.00 μB per formula unit, which counts the spin outside the spheres too.", "This is the lowest state found from eight collinear starts. The list's distances and energies, per Np, are from rougher runs with fewer k-points, on the structure relaxed from parallel spins. With the two compared states relaxed and with the full k-points, this state lies 15.3 meV per Np below parallel spins. The list leaves out further states, from +0.1 up. In the list, the state at 0 is a metal."]}}